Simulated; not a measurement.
{"formula": "Yb2MgIrO6", "space_group": "R-3", "property": "band gap", "method": {"name": "HSE06, without phonons or spin–orbit coupling", "program": "dft", "known_error": "In our one test on a magnet of a 4d or 5d metal HSE06's gap was about 2 eV wider than the measured one, and in 44 magnetic insulators of 3d metals it missed by 0.7 eV on average."}, "notes": ["The least direct gap is taken within one spin.", "HSE06's band edges were sought on its k-mesh, at points where the ground state's bands lie at or near their edges, and where its own levels pointed to a narrower gap. So a place that symmetry doesn't fix is usually taken from those bands, and is only rough.", "HSE06 with spin–orbit coupling isn't set up here for magnets.", "Spin–orbit coupling, which is left out, splits a partly filled f shell, and may change this gap markedly.", "An atomic sphere holds only a third to three quarters of a 4d or 5d ion's spin.", "Coordinates of k are in the reciprocal axes of the conventional cell.", "The remaining notes are on the crystal's structure and ground state.", "r²SCAN binds trivalent Yb too weakly, by about 0.6 eV for each Yb atom beyond its usual error, and divalent YbCl₂ by 0.4, in our tests against measurement. It also puts Yb's filled 4f levels too high, which narrows the gap of a compound of divalent Yb or closes it.", "The ground state's two gaps alone don't show whether spin–orbit coupling has inverted the bands.", "The magnetic orders were compared without spin–orbit coupling, which is strong on Ir, and can change which is lowest.", "r²SCAN can give a metal moments that are too large, or that the real one lacks, and can choose the wrong order."], "caution": "Some of these results are doubtful; see the notes after them.", "values": {"band_gap_eV": 1.05, "gap_type": "indirect", "valence_top_at": "near k = (0, 0.5, 0.99)", "conduction_bottom_at": "near k = (0.4, 0, 0.4)", "least_direct_gap_eV": 1.21, "least_direct_gap_at": "near k = (0, 0.5, 0.99)", "band_gap_with_spin_orbit_eV": null, "sizes_of_the_largest_moments_within_atomic_spheres_μB": {"Yb": 0.97, "Ir": 0.54}}, "structure": {"cell": {"a": 5.532, "c": 13.108}, "sites": [["Yb", "6c", 0, 0, 0.2718], ["Mg", "3a", 0, 0, 0], ["Ir", "3b", 0, 0, 0.5], ["O", "18f", 0.0169, 0.4054, 0.2538]], "relaxed_in": "r²SCAN", "starting_structure": "a calculated one from the Alexandria database"}, "ground_state": {"method": "r²SCAN", "program": "dft", "energy_above_hull_meV_per_atom": 109, "band_gap_eV": 0.0, "band_gap_with_spin_orbit_eV": 0.09, "magnetic_order": "ferromagnetic", "kind_of_order_is_decided_in_this_method": false}, "notes_on_the_results": {"notes": ["Both edges belong to the minority spin.", "HSE06's state is the lower of two that were found with the d or f orbitals filled differently, by 31 meV per atom.", "HSE06 can hold up moments and open a false gap in a compound of a 4d or 5d metal that is really a metal, as many ruthenates and molybdates are.", "The structure was relaxed as a metal's, since r²SCAN leaves it no gap.", "The remaining notes are on the crystal's structure and ground state.", "Another structure of this formula, one built by analogy with a form of Pr₂MgIrO₆, in space group P2_1/c, lies 67 meV per atom below the crystal.", "The magnetic order is undecided, since the lowest states are too close to rank with confidence.", "The Ir ions lie on a symmetry axis and, by a rough count from the net moment, may have their d level partly filled. Uniform strains that split it led to no clearly lower state, but no run started from a Jahn–Teller distortion that alternates from ion to ion. So r²SCAN could have missed a gap that needs such a distortion, or an order of the orbitals or charges.", "With an open 4f shell on Yb, the crystal may really have a gap: in our tests r²SCAN left none in NaYbS₂, to which HSE06 gave 2.2 eV."]}, "run_times": {"this_property": ["HSE06 single point with band energies, 4 runs (10 atoms, 5×5×5 k-mesh, spin-polarised): from 8.6 min to 31 min (both of those: bands at 9 k-points) on 16 vCPUs (Intel Xeon), summing to 91 min.", "PBEsol+U single point, 4 runs (10 atoms, 3×3×3 k-mesh, spin-polarised): 9 to 47 s each on 4 vCPUs (Intel Xeon), summing to 97 s.", "PBEsol+U search for the lowest filling of the orbitals (10 atoms, 3×3×3 k-mesh, spin-polarised, light settings): 75 s on 4 vCPUs (Intel Xeon).", "Together these used 24 vCPU-hours."]}}